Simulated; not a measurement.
{"formula": "Ni8RhIr2", "space_group": "C2/m", "property": "relaxed structure and formation energy", "method": {"name": "r²SCAN", "program": "dft", "known_error": "On magnetic metals in our tests, it missed measured formation enthalpies by 0.08 eV per atom and volumes by 2% on average. Its competing phases and elements may have used any of our builds. Put on one zero, their energies agreed within 0.13 meV per atom in nine of ten, but about one magnetic run in fifty ended in another state."}, "notes": ["A learned potential took the relaxation's first steps, and DFT finished it. No distortion of lower symmetry was looked for, except any that an order of spins or orbitals brings, so the crystal may be unstable against one.", "The values with spin–orbit coupling rest on a further run, with no atom moved and the spins started along c. All the others leave it out.", "The hull is built from a list of measured and predicted phases of these elements, in the same method. Most of those were relaxed by a learned potential and then loosely by DFT, which in a few left the potential's cell as it was.", "In our tests the cohesive energies of 22 transition metals missed by 0.4 eV per atom on average, and a compound carries its elements' errors in proportion.", "The states at the Fermi level are averaged over about 0.1 eV.", "A label such as Ni1 counts that element's sites, in the structure's order.", "The formation energy is relative to ferromagnetic fcc Ni, fcc Rh and fcc Ir.", "Our list of phases has no other structure of this formula, so none was compared.", "The magnetic orders were compared without spin–orbit coupling, which is strong on Rh, and can change which is lowest.", "r²SCAN can give a metal moments that are too large, or that the real one lacks, and can choose the wrong order."], "values": {"formation_energy_eV_per_atom": 0.013, "energy_above_hull_meV_per_atom": 22, "cohesive_energy_eV_per_atom": 5.16, "band_gap_eV": 0.0, "states_at_fermi_level_per_eV_per_atom": 1.04, "unenhanced_sommerfeld_coefficient_mJ_per_K2_per_mol_of_atoms": 2.45, "density_g_per_cm3": 12.36, "volume_Å3_per_atom": 11.69, "magnetic_order": "ferromagnetic", "kind_of_order_is_decided_in_this_method": true, "net_moment_μB_per_formula_unit": 8.61, "formation_energy_with_spin_orbit_eV_per_atom": 0.008, "band_gap_with_spin_orbit_eV": 0.0, "states_at_fermi_level_with_spin_orbit_per_eV_per_atom": 1.09, "dimensions_of_bonding": 3, "is_polar": false, "nearest_neighbours_Å": {"Ni–Ni": 2.47, "Ni–Ir": 2.5, "Ni–Rh": 2.53}, "neighbours": {"Ni1": "8 Ni at 2.47 to 2.59 Å, 1 Rh at 2.54 Å and 3 Ir (2 at 2.56 and 1 at 2.62 Å) [cuboctahedron]", "Ni2": "3 Ir (1 at 2.51 and 2 at 2.54 Å), 1 Rh at 2.53 Å and 8 Ni at 2.53 to 2.59 Å [cuboctahedron]", "Ni3": "7 Ni at 2.53 to 2.58 Å, 2 Rh at 2.53 Å and 3 Ir at 2.57 Å [cuboctahedron]", "Ni4": "1 Ir at 2.50 Å, 9 Ni (5 at 2.52, 1 at 2.54 and 3 at 2.56 Å) and 2 Rh at 2.56 Å [cuboctahedron]", "Rh": "12 Ni (6 at 2.53, 2 at 2.54 and 4 at 2.56 Å) [cuboctahedron]", "Ir": "10 Ni at 2.50 to 2.62 Å and 2 Ir at 2.60 Å [cuboctahedron]"}, "shortest_distances_of_other_pairs_Å": {"Rh–Rh": 3.6, "Rh–Ir": 3.62}, "lowest_mixture_of_other_formulas": [{"formula": "Ni", "share_of_atoms": 0.591}, {"formula": "NiIr", "space_group": "I4_1/amd", "share_of_atoms": 0.273, "formation_energy_eV_per_atom": -0.021, "structure_is_from": "Alexandria"}, {"formula": "Rh2Ir", "space_group": "Immm", "share_of_atoms": 0.136, "formation_energy_eV_per_atom": -0.025, "structure_is_from": "Alexandria"}], "energy_above_that_mixture_meV_per_atom": 22}, "structure": {"cell": {"a": 12.987, "b": 3.6, "c": 5.699, "beta": 105.22}, "sites": [["Ni", "4i", 0.0878, 0, 0.4536], ["Ni", "4i", 0.1817, 0, 0.9141], ["Ni", "4i", 0.3652, 0, 0.8187], ["Ni", "4i", 0.4543, 0, 0.2759], ["Rh", "2a", 0, 0, 0], ["Ir", "4i", 0.2752, 0, 0.3602]], "relaxed_in": "r²SCAN", "before_relaxation": {"source": "a calculated one from the Alexandria database", "space_group": "C2/m", "cell": {"a": 13.052, "b": 3.637, "c": 5.765, "beta": 105.7}, "sites": [["Ni", "4i", 0.0885, 0, 0.4559], ["Ni", "4i", 0.1818, 0, 0.9123], ["Ni", "4i", 0.3644, 0, 0.8181], ["Ni", "4i", 0.4542, 0, 0.2755], ["Rh", "2a", 0, 0, 0], ["Ir", "4i", 0.274, 0, 0.3596]]}}, "run_times": {"relaxation_and_ground_state": ["The learned potential PET-OMat, first guess at the structure, which DFT may not use (11 atoms): 12 s on 4 vCPUs (Intel Xeon).", "r²SCAN single point, 2 runs (11 atoms): 26 s (80 k-points, spin-polarised) and 28 s (405 k-points, light settings) on 4 vCPUs (Intel Xeon).", "r²SCAN single point, 14 runs (11 atoms): from 9 s to 45 s (both of those: 405 k-points, spin-polarised, light settings) on 16 vCPUs, summing to 4.5 min.", "r²SCAN relaxation, 2 runs (11 atoms, 336 k-points): 19 s (spin-polarised, 5 steps) and 21 s (6 steps) on 16 vCPUs.", "r²SCAN single point with band energies, 2 runs (11 atoms, 800 k-points, spin-polarised): 35 s (bands at 251 k-points) and 67 s (bands at 250 k-points) on 16 vCPUs.", "r²SCAN single point with density of states (11 atoms, 196 k-points, 1,568-point k-mesh for the density of states, spin-polarised): 33 s on 16 vCPUs (Intel Xeon).", "r²SCAN+SOC single point with density of states (11 atoms, 196 k-points, 1,568-point k-mesh for the density of states): 87 s on 16 vCPUs (AMD EPYC).", "Together these used 2.4 vCPU-hours."]}}